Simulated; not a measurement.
{"material": "amorphous SiO₂/largely crystalline HfO₂ with an oxide layer of 75% Tb and 25% Pr", "family": "dipole layers between amorphous silica and largely crystalline hafnia", "design": {"dopant": "Pr", "codopant": "Tb", "share": 75}, "added_cations_1e14_per_cm2": {"Pr": 1.81, "Tb": 5.44}, "method": "Learned potentials made this structure. NEP89 quenched the two films, and PET-MAD relaxed them, and then, with every mass set to 25 u, melted the middle of the stack at 5000 K, held it at 3200 K for 4.5 ps, cooled it to 1400 K in 9 ps and then to 100 K, and relaxed it. r²SCAN in our DFT code at 500 eV (PAW, Γ point, dipole correction) then relaxed it for up to 12 steps, towards 0.12 eV/Å. Atoms tagged 0 stayed where the potentials put them, and those tagged 2 moved as one body. The undoped stacks' and crystalline oxides' values were calculated beforehand in our DFT code, with the same PAW files. A threshold shift is the vacuum step of a blank, which is the same stack with a layer of HfO₂, less this stack's. The learned potential is poor for open 4f shells, so it melted La in place of Pr, and only the DFT relaxation tells the two apart. There Pr is trivalent, with its 4f electrons held in the core, so their levels are left out of the gap. The learned potential is poor for open 4f shells, so it melted Y in place of Tb, and only the DFT relaxation tells the two apart. There Tb is trivalent, with its 4f electrons held in the core, so their levels are left out of the gap.", "check_against_measurements": "This method missed its check: for six elements, differences between mean shifts were 0.32 V off, where 0.25 was allowed and predicting no change gives 0.44. That supports a large change's direction, and not its size. The other quantities are unchecked. No measured shift was compared for Pr. No measured shift was compared for Tb.", "limits": "There is no silicon channel, gate metal or fixed charge, and the layer was put at the interface by hand. The potentials have no explicit long-range electrostatics. PET-MAD's energies favour large dipoles more than r²SCAN's do, so it probably exaggerates differences between layers. The slab's free faces can set its gap. The melt's height is fixed by an assumed volume for each oxide, which the added thickness mostly repeats.", "note": "This is one small glass. Its step scatters from glass to glass by 0.6 to 1.2 V, depending on the layer, so only the mean of many is a prediction. A state's shares are as our DFT code divides it among the atoms, and another division would give other shares.", "caution": "Some of these results are doubtful; see the notes after them.", "zero_of_the_shifts": "The blank only adds HfO₂ to HfO₂, which should shift nothing, yet its vacuum step lies 0.26 ± 0.05 V from that of the stack with no layer, for an unknown cause. So the zero of these shifts is unsure by about that much, and those from the blank were mostly more negative than the measured ones.", "threshold_shift_of_all_cells_V": {"mean": -0.464, "standard_error": 0.074, "cells": 128, "mean_from_the_stack_with_no_layer": -0.199}, "r2SCAN": {"vacuum_step_hafnia_less_silica_eV": -1.412, "slab_gap_eV": 3.946, "highest_filled_state_shares": {"O": 0.95, "Si": 0.0, "Hf": 0.04, "Tb": 0.01, "Pr": 0.0}, "lowest_empty_state_shares": {"O": 0.41, "Si": 0.02, "Hf": 0.07, "Tb": 0.31, "Pr": 0.19}, "threshold_shift_V": -0.365, "largest_force_left_eV_per_angstrom": 0.274, "dopants": {"Pr": {"effective_coordination_number": 5.88, "oxygen_bond_angstrom": 2.423, "share_of_its_oxygens_on_Si": 0.54, "share_of_its_oxygens_on_Hf": 0.46}, "Tb": {"effective_coordination_number": 5.27, "oxygen_bond_angstrom": 2.284, "share_of_its_oxygens_on_Si": 0.58, "share_of_its_oxygens_on_Hf": 0.54}}, "Si_O_Si_bridges": 40, "oxygens_on_one_Si": 16, "O_O_bonds": 0}, "structure_from_the_learned_potentials": {"cell_angstrom": [10.5, 10.5, 30.0], "elements": "O O Si O Si Si Si O O O O Si O O O O O O O Si O Si O Si O Si Si O O Si O Si O O O O O Si O O Si O Si Si O O Si O O O O Si Si O O O Si O Si O O O O O O O O Si O Si Si O O O O O Hf O O Hf Hf Hf O O Hf O O O O O Hf O O Hf Hf Hf Hf O O O O O Hf O Hf O O O Hf O O O O O O O Hf Hf Hf Hf Hf O Hf Hf O O O O O O Hf O O Hf O O O Hf O O Hf O O O Tb O Pr O Tb Tb Tb O O O Pr O O Tb O O O O Tb O", "tags": "10101110010010010110101010010010010000111011101000000100111001110110001011212111111121122221121212111121122121122222111111212111111121111221111111111111111111111111", "positions_angstrom": [[0.983, 2.36, 12.434], [4.858, 1.587, 7.956], [4.884, 6.722, 9.837], [4.294, 5.002, 7.034], [0.365, 3.737, 11.929], [4.019, 1.937, 11.83], [6.039, 8.548, 12.11], [9.667, 4.363, 6.439], [8.791, 8.791, 8.582], [3.794, 3.512, 11.985], [9.619, 6.216, 8.102], [8.195, 3.984, 7.06], [3.913, 5.805, 10.743], [8.882, 0.385, 5.487], [7.023, 5.058, 6.703], [9.75, 3.436, 10.8], [2.601, 3.229, 6.223], [3.293, 1.016, 12.932], [7.126, 3.114, 10.802], [2.325, 1.642, 6.324], [9.897, 7.359, 13.134], [7.65, 1.052, 6.333], [4.581, 9.0, 12.672], [9.894, 7.629, 8.838], [10.134, 3.08, 15.959], [5.708, 5.776, 7.291], [1.197, 8.036, 6.563], [1.425, 8.756, 12.117], [0.794, 8.129, 8.16], [0.125, 5.529, 7.008], [5.738, 7.648, 10.808], [8.999, 10.402, 8.588], [2.305, 1.253, 7.927], [5.944, 4.462, 18.174], [0.942, 1.291, 5.581], [7.701, 0.554, 7.885], [5.988, 5.991, 8.879], [3.509, 1.893, 8.833], [7.078, 9.668, 11.543], [2.88, 5.64, 13.183], [3.283, 2.286, 16.308], [0.524, 9.231, 5.71], [0.373, 1.657, 16.043], [6.94, 2.568, 12.289], [1.529, 4.638, 11.178], [8.339, 3.732, 8.656], [3.014, 4.906, 11.738], [3.242, 3.494, 8.843], [4.696, 9.592, 7.399], [5.389, 7.23, 6.63], [7.774, 2.646, 6.28], [4.857, 0.524, 6.698], [4.173, 8.086, 7.307], [8.17, 5.483, 10.946], [3.883, 7.493, 8.801], [3.593, 0.827, 5.714], [8.351, 4.058, 10.246], [6.785, 7.606, 13.258], [10.388, 8.275, 11.933], [1.544, 5.079, 7.668], [6.196, 0.616, 5.8], [10.315, 4.57, 13.235], [5.567, 1.704, 12.259], [10.099, 7.662, 10.459], [0.556, 6.672, 5.942], [8.97, 0.464, 10.106], [7.753, 6.044, 15.402], [10.387, 0.167, 6.067], [2.803, 8.039, 6.446], [2.924, 4.26, 7.438], [8.389, 0.088, 11.568], [10.269, 0.291, 7.678], [5.169, 2.4, 21.199], [8.657, 0.551, 21.66], [6.21, 4.182, 22.689], [2.786, 2.483, 17.819], [1.936, 5.929, 23.666], [2.788, 5.932, 21.869], [5.615, 0.899, 18.573], [9.364, 7.673, 19.617], [1.97, 5.734, 19.22], [9.219, 0.573, 19.606], [3.431, 4.226, 19.88], [8.692, 7.716, 21.676], [9.621, 0.68, 23.444], [0.109, 1.982, 19.756], [0.984, 4.195, 20.075], [6.209, 0.682, 22.696], [8.407, 2.43, 23.79], [3.265, 7.68, 23.627], [7.098, 5.935, 22.071], [7.308, 9.222, 16.447], [1.0, 5.333, 17.42], [1.936, 9.426, 23.669], [4.176, 7.656, 21.85], [7.099, 2.431, 22.071], [9.499, 3.793, 19.891], [8.405, 5.924, 23.786], [5.11, 6.368, 15.693], [0.917, 7.33, 19.944], [2.861, 0.554, 20.014], [2.35, 8.84, 17.756], [9.623, 4.18, 23.431], [7.812, 2.346, 20.146], [6.765, 2.583, 18.286], [3.261, 0.678, 23.617], [0.184, 2.422, 22.727], [3.501, 7.55, 19.905], [7.099, 9.432, 22.074], [8.586, 4.274, 21.663], [9.504, 5.712, 19.301], [8.404, 9.426, 23.796], [0.183, 5.928, 22.73], [0.183, 9.426, 22.739], [6.208, 7.682, 22.698], [0.896, 4.175, 24.503], [4.146, 4.162, 21.808], [4.172, 0.666, 21.734], [6.511, 7.778, 15.282], [4.396, 10.451, 14.352], [2.171, 2.494, 19.699], [5.166, 5.873, 21.16], [9.621, 7.68, 23.439], [5.376, 6.137, 19.082], [3.263, 4.182, 23.615], [2.707, 9.286, 21.796], [6.769, 2.618, 16.299], [0.426, 0.644, 17.304], [3.779, 3.687, 15.625], [6.349, 10.303, 14.239], [3.63, 7.544, 16.752], [5.193, 9.445, 21.174], [0.896, 0.68, 24.513], [2.055, 9.097, 19.774], [7.181, 6.552, 19.968], [4.598, 8.682, 15.341], [5.484, 7.926, 17.989], [1.935, 2.427, 23.664], [0.894, 7.675, 24.511], [1.88, 2.029, 15.44], [6.546, 9.72, 18.268], [3.571, 5.955, 17.91], [8.6, 3.634, 18.136], [2.715, 2.457, 21.778], [8.436, 5.766, 13.055], [7.767, 9.366, 19.848], [1.595, 4.672, 15.13], [10.268, 0.538, 14.926], [2.839, 7.826, 13.499], [0.653, 9.11, 16.413], [9.326, 5.461, 17.134], [2.28, 9.695, 14.632], [0.015, 9.567, 19.647], [8.097, 0.752, 17.944], [7.892, 0.898, 15.337], [4.308, 1.113, 15.958], [2.085, 7.116, 15.504], [5.892, 4.376, 15.446], [3.625, 1.386, 10.354], [6.992, 3.688, 13.467], [9.653, 9.783, 12.232], [8.122, 1.399, 12.529], [1.141, 0.389, 13.137], [9.611, 7.773, 17.572]]}, "structure_after_r2SCAN": {"cell_angstrom": [10.5, 10.5, 30.0], "elements": "O O Si O Si Si Si O O O O Si O O O O O O O Si O Si O Si O Si Si O O Si O Si O O O O O Si O O Si O Si Si O O Si O O O O Si Si O O O Si O Si O O O O O O O O Si O Si Si O O O O O Hf O O Hf Hf Hf O O Hf O O O O O Hf O O Hf Hf Hf Hf O O O O O Hf O Hf O O O Hf O O O O O O O Hf Hf Hf Hf Hf O Hf Hf O O O O O O Hf O O Hf O O O Hf O O Hf O O O Tb O Pr O Tb Tb Tb O O O Pr O O Tb O O O O Tb O", "tags": "10101110010010010110101010010010010000111011101000000100111001110110001011212111111121122221121212111121122121122222111111212111111121111221111111111111111111111111", "positions_angstrom": [[1.156, 2.175, 12.243], [4.858, 1.587, 7.956], [4.897, 6.723, 9.824], [4.294, 5.002, 7.034], [0.508, 3.566, 11.819], [4.166, 1.777, 11.81], [6.204, 8.388, 12.111], [9.667, 4.363, 6.439], [8.791, 8.791, 8.582], [3.959, 3.366, 11.884], [9.619, 6.216, 8.102], [8.195, 3.984, 7.06], [3.959, 5.783, 10.747], [8.882, 0.385, 5.487], [7.023, 5.058, 6.703], [9.826, 3.317, 10.746], [2.601, 3.229, 6.223], [3.486, 0.782, 12.875], [7.232, 2.957, 10.789], [2.325, 1.642, 6.324], [10.278, 7.201, 13.105], [7.65, 1.052, 6.333], [4.711, 8.58, 12.814], [9.894, 7.629, 8.838], [10.51, 2.942, 15.897], [5.708, 5.776, 7.291], [1.197, 8.036, 6.563], [1.501, 8.776, 11.915], [0.794, 8.129, 8.16], [0.125, 5.529, 7.008], [5.776, 7.67, 10.735], [8.999, 10.402, 8.588], [2.305, 1.253, 7.927], [6.358, 4.153, 17.872], [0.942, 1.291, 5.581], [7.701, 0.554, 7.885], [5.988, 5.991, 8.879], [3.509, 1.893, 8.833], [7.112, 9.599, 11.48], [2.924, 5.378, 13.094], [3.569, 2.091, 16.112], [0.524, 9.231, 5.71], [0.648, 1.464, 15.975], [7.063, 2.462, 12.297], [1.649, 4.462, 11.03], [8.339, 3.732, 8.656], [3.12, 4.72, 11.632], [3.242, 3.494, 8.843], [4.696, 9.592, 7.399], [5.389, 7.23, 6.63], [7.774, 2.646, 6.28], [4.857, 0.524, 6.698], [4.173, 8.086, 7.307], [8.24, 5.366, 10.957], [3.883, 7.493, 8.801], [3.593, 0.827, 5.714], [8.415, 3.957, 10.246], [7.088, 7.375, 13.061], [10.481, 8.211, 11.888], [1.544, 5.079, 7.668], [6.196, 0.616, 5.8], [10.522, 4.362, 13.167], [5.706, 1.575, 12.307], [10.081, 7.596, 10.451], [0.556, 6.672, 5.942], [9.034, 0.41, 10.126], [7.912, 5.867, 15.325], [10.387, 0.167, 6.067], [2.803, 8.039, 6.446], [2.924, 4.26, 7.438], [8.448, -0.025, 11.566], [10.269, 0.291, 7.678], [5.561, 1.975, 21.021], [9.055, 0.129, 21.478], [6.603, 3.757, 22.511], [3.124, 2.134, 17.644], [2.328, 5.504, 23.488], [3.17, 5.506, 21.692], [5.992, 0.513, 18.306], [9.745, 7.264, 19.47], [2.367, 5.359, 19.058], [9.586, 0.196, 19.396], [3.84, 3.815, 19.694], [9.074, 7.325, 21.504], [10.013, 0.255, 23.265], [0.49, 1.574, 19.677], [1.381, 3.8, 19.864], [6.601, 0.257, 22.518], [8.799, 2.005, 23.612], [3.657, 7.255, 23.449], [7.491, 5.509, 21.892], [7.794, 8.919, 16.262], [1.366, 5.072, 17.284], [2.328, 9.001, 23.491], [4.572, 7.236, 21.684], [7.491, 2.006, 21.893], [9.893, 3.396, 19.733], [8.797, 5.499, 23.608], [5.192, 6.296, 15.2], [1.292, 6.935, 19.823], [3.256, 0.145, 19.845], [2.652, 8.483, 17.644], [10.015, 3.755, 23.253], [8.18, 1.93, 19.963], [7.154, 2.195, 18.055], [3.653, 0.253, 23.439], [0.576, 1.997, 22.549], [3.883, 7.148, 19.736], [7.491, 9.007, 21.896], [8.976, 3.845, 21.496], [9.894, 5.313, 19.149], [8.796, 9.001, 23.618], [0.575, 5.502, 22.552], [0.575, 9.001, 22.561], [6.6, 7.257, 22.52], [1.288, 3.75, 24.325], [4.539, 3.741, 21.631], [4.561, 0.242, 21.563], [6.698, 7.688, 15.085], [4.544, 10.11, 14.344], [2.544, 2.084, 19.534], [5.55, 5.46, 20.999], [10.013, 7.255, 23.261], [5.756, 5.761, 18.916], [3.655, 3.757, 23.437], [3.111, 8.876, 21.636], [7.149, 2.336, 16.082], [0.741, 0.444, 17.226], [3.997, 3.536, 15.51], [6.55, 9.717, 14.097], [3.901, 7.203, 16.55], [5.586, 9.022, 20.998], [1.288, 0.255, 24.334], [2.418, 8.7, 19.636], [7.585, 6.092, 19.842], [5.004, 8.772, 15.84], [5.99, 7.453, 17.834], [2.327, 2.002, 23.486], [1.287, 7.249, 24.333], [2.15, 1.763, 15.278], [6.916, 9.321, 18.042], [3.977, 5.619, 17.733], [8.977, 3.235, 18.002], [3.105, 2.042, 21.603], [8.652, 5.609, 13.052], [8.139, 8.986, 19.64], [1.857, 4.431, 15.011], [10.461, 0.398, 14.869], [2.762, 7.552, 13.256], [0.891, 8.799, 16.428], [9.634, 5.08, 16.98], [2.563, 9.418, 14.537], [0.394, 9.182, 19.396], [8.46, 0.425, 17.729], [8.116, 0.534, 15.148], [4.677, 1.035, 15.682], [2.284, 6.904, 15.372], [6.163, 4.248, 15.449], [3.719, 1.304, 10.318], [7.171, 3.611, 13.421], [9.658, 9.629, 12.276], [8.217, 1.262, 12.577], [1.334, 0.262, 13.093], [9.929, 7.389, 17.443]]}, "notes_on_the_results": {"known_limit": "Where our DFT code holds a lanthanide's 4f shell in the core, it uses pslibrary's PAW files with an added f projector. That projector was set by agreement with VASP, so a repeat in VASP isn't wholly independent. "}, "run_times": ["melt and quench of 2 cells with the learned potential PET-MAD, 64 runs (164 atoms): 2,642 to 5,636 s each on 4 vCPUs (AMD EPYC, Intel Xeon).", "r²SCAN relaxation in our DFT code, 128 runs (164 atoms): 145 to 1,518 s each on 16 vCPUs (AMD EPYC, Intel Xeon).", "HSE06 single point in our DFT code, 4 runs (164 atoms): 459 to 726 s each on 16 vCPUs (AMD EPYC)."]}